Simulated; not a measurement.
{"material": "amorphous N₄₉Si₄₆B₅ at 2.811 g/cm³", "nominal_atomic_percent": {"B": 5.0, "N": 49.0, "Si": 46.0}, "how_its_cells_were_made": "Learned potentials (NEPs) cooled 6 melts of about 100 atoms (starting temperature 4300 to 4900 K) at 9.5 to 42 K/ps, at the stated density. Of several coolings of each, the amorphous one of lowest energy was annealed by the learned potential PET-MAD. The amorphous ones were 3 from NEP89 and 3 from the NEP fitted to PBEsol. VASP, in r²SCAN+rVV10 without spin, then relaxed each glass's atoms at 0 K. Springs hindered gas molecules from forming while it was hot. The density is an input. So fast a quench leaves far more dangling bonds than a real film has, and the composition may really crystallise or unmix.", "cell": "Number 1 of 6. One cell's values scatter about the glass's.", "atoms_in_the_cell": {"B": 5, "N": 49, "Si": 46}, "structure": {"method": "A learned potential's quench, last relaxed in r²SCAN+rVV10 by our DFT code.", "cubic_cell_side_angstrom": 10.628, "positions_angstrom": {"B": [[8.62, 9.34, 0.24], [8.12, 0.81, 1.75], [5.99, 6.84, 8.59], [4.1, 3.15, 10.62], [4.19, 5.86, 5.29]], "N": [[0.64, 7.82, 10.11], [4.87, 1.84, 10.18], [7.1, 1.8, 8.47], [2.5, 5.99, 0.37], [4.92, 7.05, 5.82], [3.54, 8.7, 3.43], [5.01, 9.69, 5.06], [7.47, 5.96, 6.53], [3.11, 3.66, 9.58], [7.49, 5.03, 1.26], [5.08, 1.75, 5.07], [9.4, 2.79, 10.06], [7.53, 1.07, 3.32], [4.67, 4.54, 5.09], [4.65, 0.33, 7.67], [5.01, 0.58, 2.45], [7.15, 0.45, 6.17], [1.58, 9.79, 8.28], [8.81, 10.09, 1.49], [7.11, 3.23, 5.89], [6.75, 7.99, 7.99], [3.84, 5.55, 2.64], [0.5, 5.02, 9.32], [9.23, 9.49, 9.5], [1.89, 8.88, 5.25], [8.81, 4.09, 7.82], [10.12, 4.49, 1.79], [4.94, 7.34, 0.45], [4.79, 3.1, 7.54], [6.31, 8.63, 2.78], [2.75, 6.27, 4.97], [1.27, 3.1, 0.6], [7.72, 8.21, 0.15], [9.14, 6.8, 8.65], [3.19, 5.57, 7.48], [5.72, 3.31, 2.93], [1.43, 7.43, 2.54], [5.5, 9.76, 0.32], [0.95, 7.16, 7.32], [7.55, 5.34, 3.95], [6.71, 5.72, 9.17], [0.61, 0.04, 0.21], [2.73, 8.97, 0.69], [9.67, 1.71, 2.02], [0.76, 4.67, 6.22], [3.45, 8.46, 7.16], [4.95, 4.42, 0.36], [1.11, 10.19, 2.62], [7.24, 1.41, 0.74]], "Si": [[10.16, 4.84, 5.04], [4.21, 4.06, 3.46], [0.69, 4.37, 3.14], [1.65, 8.67, 6.94], [2.24, 2.67, 3.59], [4.25, 6.9, 7.55], [4.17, 8.84, 10.43], [8.84, 6.6, 3.82], [7.48, 8.47, 4.12], [4.94, 9.63, 3.28], [5.34, 1.74, 8.52], [0.2, 6.66, 8.87], [4.16, 5.82, 0.93], [5.61, 0.79, 0.74], [8.09, 5.55, 8.09], [2.26, 6.06, 3.27], [1.23, 3.11, 7.0], [7.88, 1.95, 6.88], [6.56, 4.53, 10.45], [3.27, 3.85, 7.93], [7.65, 2.49, 9.99], [1.73, 7.51, 0.79], [9.0, 5.75, 1.65], [7.24, 4.14, 2.76], [8.79, 2.39, 3.47], [10.37, 0.09, 1.7], [6.26, 8.35, 1.05], [9.86, 1.5, 5.45], [7.96, 4.67, 5.55], [3.71, 8.52, 5.24], [10.24, 2.97, 0.89], [0.37, 9.53, 9.59], [5.42, 0.34, 6.06], [1.82, 4.5, 10.3], [10.18, 3.62, 8.68], [6.69, 7.44, 6.19], [2.1, 10.53, 1.13], [8.11, 0.01, 4.78], [1.83, 8.89, 3.49], [1.83, 5.93, 6.45], [5.4, 3.24, 5.93], [1.55, 1.36, 5.51], [3.5, 9.79, 8.32], [2.66, 2.24, 1.31], [8.18, 8.14, 9.07], [5.81, 1.69, 3.49]]}}, "density": {"method": "It's an input.", "g_per_cm3": 2.81}, "pressure": {"method": "The static pressure at that density, in r²SCAN+rVV10 by our DFT code.", "known_error": "It was within 1.5 GPa of VASP's in 19 films. It depends on the quench, and isn't a prediction of a deposited film's stress.", "gpa": -1.5}, "thermal_conductivity": {"method": "Calculated by the harmonic theory of Allen and Feldman, in r²SCAN+rVV10 without spin, by our plane-wave PAW DFT code. That relaxed the cell's atoms again at its volume, to 0.003 eV/Å, and found its force constants by perturbation theory, at 500 eV and the k-point (¼, ¼, ¼). They were interpolated to 4×4×4 wavevectors. The long-ranged forces of the Born charges are left out in this cell, where the filled and empty levels at that k-point, which may be a defect's, lie within 0.5 eV, and the levels there are smeared by 0.05 eV. A mode's diffusivity sums its couplings to the others by the heat flux, and we gave that sum's delta function a Gaussian's standard deviation of 1.7 meV, which is four spacings of the lower half of the modes. The modes have Bose–Einstein statistics, and the structure is frozen at every temperature. Anharmonicity, the long free paths of sound waves, any electrons' heat and a film's interfaces are left out.", "known_error": "It failed its check, and can read far too low. For 17 films of silicon nitride, silicon and carbon at room temperature, it gave a median 0.7 of the measured value, and 0.4 to 1.0 for eight in ten. It told them apart no better than one constant does. Hydrogenated silicon came out at a third of the measured value, and a bulk diamond-like carbon at under a tenth. Three carbon films read 0.8 to 1.5 at room temperature, and 0.4 to 0.9 at 100 K.", "cautions": ["Some of these results are doubtful; see the notes after them."], "at_300_k_w_per_m_k": 1.09, "along_x_y_and_z_at_300_k_w_per_m_k": [1.14, 0.965, 1.16], "by_temperature_w_per_m_k": {"100 K": 0.437, "150 K": 0.683, "200 K": 0.864, "250 K": 0.994, "300 K": 1.09, "400 K": 1.21, "500 K": 1.28, "600 K": 1.32}, "notes_on_the_results": {"cautions": ["In this cell, halving or doubling the Gaussian changes the value at 100 K by 16%."]}}, "run_times": ["r²SCAN+rVV10 relaxation, perturbation theory and Allen–Feldman sums in our DFT code (100 atoms): 589 s on 16 vCPUs (AMD EPYC)."]}